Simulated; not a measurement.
{"formula": "C21H16N2", "space_group": "P-1", "property": "Bader charges", "method": {"name": "r²SCAN+rVV10, with Bader's analysis of the density", "program": "our DFT code", "known_error": "In our tests on over 100 crystals, our DFT code's and VASP's mean charges of an element differed by 0.01 e in the median, and by about 0.3 e at most, in perchlorates, where our DFT code's match a calculation with all the electrons."}, "notes": ["Sites are numbered by element in the order of the structure's list, and are given only where an element's atoms differ by 0.05 e or more.", "A Bader charge is not an oxidation state: in a salt it's usually smaller, and in an alloy it also counts how the atoms share the space.", "Our own script averages the atoms' charges, and gives any maximum of the density on a bond between two like atoms of a non-metal or metalloid to those atoms.", "The remaining notes are on the crystal's structure and ground state.", "In a crystal of molecules, the gap in r²SCAN+rVV10 was typically 35 to 45% narrower than by G₀W₀ in our tests."], "structure": {"cell": {"a": 7.88, "b": 9.58, "c": 10.107, "alpha": 95.75, "beta": 105.06, "gamma": 91.81}, "sites": [["C", "2i", 0.0007, 0.1784, 0.1284], ["C", "2i", 0.0466, 0.6804, 0.1983], ["C", "2i", 0.0672, 0.729, 0.0779], ["C", "2i", 0.0664, 0.2028, 0.2819], ["C", "2i", 0.0877, 0.3368, 0.3541], ["C", "2i", 0.1095, 0.0866, 0.3539], ["C", "2i", 0.1544, 0.3542, 0.4966], ["C", "2i", 0.1756, 0.104, 0.4964], ["C", "2i", 0.1827, 0.7107, 0.3183], ["C", "2i", 0.1992, 0.2379, 0.568], ["C", "2i", 0.2078, 0.8421, 0.9333], ["C", "2i", 0.221, 0.8065, 0.0791], ["C", "2i", 0.2595, 0.9893, 0.9323], ["C", "2i", 0.3113, 0.746, 0.8575], ["C", "2i", 0.3322, 0.6076, 0.8871], ["C", "2i", 0.3372, 0.7857, 0.3187], ["C", "2i", 0.3576, 0.8337, 0.1976], ["C", "2i", 0.3861, 0.7943, 0.7585], ["C", "2i", 0.4284, 0.5198, 0.8201], ["C", "2i", 0.4843, 0.7071, 0.6929], ["C", "2i", 0.506, 0.5695, 0.7236], ["H", "2i", 0.0518, 0.0796, 0.0939], ["H", "2i", 0.0736, 0.3777, 0.8014], ["H", "2i", 0.0559, 0.4268, 0.2973], ["H", "2i", 0.0932, 0.9822, 0.2981], ["H", "2i", 0.1768, 0.2999, 0.0588], ["H", "2i", 0.1731, 0.4588, 0.5524], ["H", "2i", 0.167, 0.6766, 0.4139], ["H", "2i", 0.2083, 0.0125, 0.5509], ["H", "2i", 0.2522, 0.251, 0.679], ["H", "2i", 0.2758, 0.5691, 0.9645], ["H", "2i", 0.3709, 0.9017, 0.7346], ["H", "2i", 0.4414, 0.8083, 0.413], ["H", "2i", 0.445, 0.4127, 0.8449], ["H", "2i", 0.4168, 0.4987, 0.3267], ["H", "2i", 0.4773, 0.8911, 0.1957], ["H", "2i", 0.4531, 0.2527, 0.3803], ["N", "2i", 0.0466, 0.291, 0.0539], ["N", "2i", 0.2954, 0.107, 0.931]], "relaxed_in": "r²SCAN+rVV10", "starting_structure": "a measured one from the Crystallography Open Database"}, "values": {"mean_charges_e": {"C": 0.06, "H": 0.08, "N": -1.23}, "charges_of_unlike_sites_e": {"C1": 0.38, "C2": -0.01, "C3": 0.39, "C4": -0.03, "C5": -0.04, "C6": -0.05, "C7": -0.05, "C8": -0.04, "C9": -0.04, "C10": -0.04, "C11": 0.14, "C12": -0.05, "C13": 0.95, "C14": -0.02, "C15": -0.04, "C16": -0.03, "C17": -0.03, "C18": -0.03, "C19": -0.05, "C20": -0.04, "C21": -0.04, "H1": 0.02, "H2": 0.06, "H3": 0.06, "H4": 0.07, "H5": 0.43, "H6": 0.05, "H7": 0.06, "H8": 0.04, "H9": 0.06, "H10": 0.06, "H11": 0.04, "H12": 0.05, "H13": 0.06, "H14": 0.07, "H15": 0.07, "H16": 0.06, "N1": -1.17, "N2": -1.3}, "mean_basin_volumes_Å3": {"C": 10.6, "H": 6.4, "N": 18.2}}, "ground_state": {"method": "r²SCAN+rVV10", "program": "our DFT code", "energy_above_hull_meV_per_atom": 196, "magnetic_order": "none"}, "notes_on_the_results": {"notes": ["The remaining notes are on the crystal's structure and ground state.", "Its volume ends 5% smaller than in the measured structure from which it began. The calculation leaves out thermal and zero-point expansion."]}, "run_times": {"this_property": ["Our DFT code, r²SCAN+rVV10 single point with Bader charges (78 atoms, 60 k-points): 27 s on 16 vCPUs (AMD EPYC)."]}}